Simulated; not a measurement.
{"formula": "C2H2N8O3Pb", "space_group": "C2/c", "property": "Bader charges", "method": {"name": "r²SCAN+rVV10, with Bader's analysis of the density", "program": "our DFT code", "known_error": "In our tests on over 100 crystals, our DFT code's and VASP's mean charges of an element differed by 0.01 e in the median, and by about 0.3 e at most, in perchlorates, where our DFT code's match a calculation with all the electrons."}, "notes": ["Sites are numbered by element in the order of the structure's list, and are given only where an element's atoms differ by 0.05 e or more.", "A Bader charge is not an oxidation state: in a salt it's usually smaller, and in an alloy it also counts how the atoms share the space.", "Our own script averages the atoms' charges, and gives any maximum of the density on a bond between two like atoms of a non-metal or metalloid to those atoms.", "The values leave out spin–orbit coupling.", "The remaining notes are on the crystal's structure and ground state.", "The gap in r²SCAN+rVV10 is typically 20 to 30% too narrow, by our tests."], "values": {"mean_charges_e": {"Pb": 1.54, "C": 1.05, "O": -0.85, "N": -0.29, "H": 0.63}, "charges_of_unlike_sites_e": {"O1": -1.24, "O2": -0.66, "N1": -0.69, "N2": -0.13, "N3": -0.23, "N4": -0.1}, "mean_basin_volumes_Å3": {"Pb": 20.7, "C": 6.9, "O": 14.3, "N": 10.7, "H": 1.9}}, "structure": {"cell": {"a": 14.314, "b": 6.464, "c": 8.454, "beta": 121.34}, "sites": [["Pb", "4e", 0, 0.1003, 0.25], ["C", "8f", 0.2421, 0.2382, 0.91], ["O", "4e", 0, 0.481, 0.25], ["O", "8f", 0.0744, 0.2109, 0.0239], ["N", "8f", 0.1483, 0.1992, 0.753], ["N", "8f", 0.1708, 0.2026, 0.6185], ["N", "8f", 0.1789, 0.2428, 0.1317], ["N", "8f", 0.2252, 0.2623, 0.3148], ["H", "8f", 0.0179, 0.4258, 0.853]], "relaxed_in": "r²SCAN+rVV10", "starting_structure": "a measured one from the Crystallography Open Database"}, "ground_state": {"method": "r²SCAN+rVV10", "program": "our DFT code", "energy_above_hull_meV_per_atom": 492, "magnetic_order": "none"}, "run_times": {"this_property": ["Our DFT code, r²SCAN+rVV10 single point with Bader charges (32 atoms, 120 k-points): 21 s on 16 vCPUs (AMD EPYC)."]}}